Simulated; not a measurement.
{"material": "amorphous Si₅₀Al₂₄B₁₇Mg₉ oxide", "family": "silicate glasses and oxynitrides", "design": {"base": "Si", "second": "Al", "second_percent": 24, "third": "B", "third_percent": 17, "fourth": "Mg", "fourth_percent": 9, "nitrogen": 0}, "nominal_atomic_percent": {"Al": 8.87, "B": 6.28, "Mg": 3.33, "O": 63.03, "Si": 18.48}, "method": "One cell of this glass, which learned potentials quenched from the melt and DFT then relaxed. One cell's values scatter about the glass's. Springs kept the hot anions from pairing. So fast a quench leaves more disorder than a real glass has, and the composition may really crystallise or unmix. VASP then calculated the cells in r²SCAN+rVV10 at one k-point, without spin. A cell counts as relaxed if no force is over 0.15 eV/Å. A learned potential proposes how the ions follow a strain or a field, and directions in which it slides are pinned. That can leave one cell's modulus a fifth too high. The moduli are Voigt's averages, an upper bound. Neighbours are counted within 1.32 times the cation's usual distance to its three nearest anions, and their means are over the cations. The mean bond length averages each kind of bond's median. The formation energy is from the elements' crystals and molecules, whose runs had their own cutoff and k-meshes, with no correction. The electrons' responses are plain r²SCAN's. The spectrum is of independent electrons on a finer mesh, with the empty bands raised by HSE06's shift. Tauc's line is fitted where α is 30,000 to 200,000 per cm, and no gap is given where it ends well below the cells' lowest transitions. The index is at 633 nm, from ε∞ in a finite field, with that spectrum's dispersion.", "check_against_measurements": {"summary": "Against measurements on dense films and bulk glasses of oxides and oxynitrides, this method's mean error, and its root-mean-square error in a change, were: density 1% low and 5% (45 cases); Young's modulus 18% low and 21% (29 cases); index 1% high and 3% (34 cases); dielectric constant κ 3% low and 37% (76 cases); Tauc gap 13% low and 23% (31 cases, and 1 with no value). Over amorphous materials of all sorts, they were 1% high and 2% for 50 bond lengths, and 1% high and 13% for 53 coordination numbers. No formation energy or thermal conductivity was compared.", "properties": {"density": {"bar": "met", "least_change_taken_as_resolved": "12%"}, "Young's modulus": {"bar": "missed, with an error in a change of 21% (23% among films), against a bar of 11% and 64% for predicting no change", "least_change_taken_as_resolved": "26%"}, "refractive index": {"bar": "missed, with an error in a change of 4.1% among films, against a bar of 3.5% and 19% for predicting no change", "least_change_taken_as_resolved": "7%"}, "dielectric constant κ": {"bar": "missed, with an error in a change of 37% (45% among films), against a bar of 15% and 90% for predicting no change", "least_change_taken_as_resolved": "57%"}, "Tauc gap": {"bar": "missed, with an error in a change of 23%, against a bar of 9% and 39% for predicting no change", "least_change_taken_as_resolved": "26%"}, "mean bond length": {"bar": "missed, with an error in a change of 2.7% among films, against a bar of 2% and 22% for predicting no change", "least_change_taken_as_resolved": "4%"}, "mean coordination number": {"bar": "missed, with an error in a change of 13% (15% among films), against a bar of 10% and 69% for predicting no change", "least_change_taken_as_resolved": "17%"}}}, "atoms_in_the_cell": {"Al": 10, "B": 6, "Mg": 3, "O": 65, "Si": 19}, "density_g_per_cm3": 2.417, "youngs_modulus_gpa": 89.316, "mean_coordination": 4.0, "mean_bond_length_angstrom": 1.68, "formation_energy_ev_per_atom": -2.956, "static_dielectric_constant": 4.777, "refractive_index": 1.521, "tauc_gap_ev": 6.769, "bulk_modulus_gpa": 56.78, "shear_modulus_gpa": 36.078, "electronic_dielectric_constant": 2.285, "hse06_gap_between_levels_at_gamma_ev": 5.64, "failures": [], "structure_from_the_learned_potential": {"cubic_cell_side_angstrom": 11.088, "positions_angstrom": {"Al": [[1.875, 10.818, 0.312], [10.932, 8.72, 0.218], [1.703, 7.311, 4.357], [1.308, 5.711, 6.503], [6.466, 5.808, 7.699], [10.778, 6.789, 9.181], [2.932, 0.709, 9.161], [7.943, 8.434, 1.08], [2.962, 8.531, 6.452], [9.452, 5.59, 7.226]], "B": [[6.145, 8.097, 8.927], [7.422, 10.79, 5.916], [1.759, 2.242, 3.258], [3.249, 9.886, 3.901], [6.796, 3.514, 8.626], [9.665, 10.002, 6.914]], "Mg": [[8.659, 4.572, 5.014], [8.206, 4.713, 10.352], [8.682, 3.666, 2.117]], "O": [[10.132, 4.061, 6.499], [9.891, 1.848, 5.126], [6.089, 9.599, 8.835], [0.075, 6.444, 7.525], [4.965, 0.611, 1.969], [1.374, 3.52, 2.99], [6.793, 7.503, 7.955], [7.77, 5.106, 6.793], [1.017, 2.246, 6.522], [4.968, 5.374, 0.39], [0.281, 5.877, 2.269], [1.839, 9.093, 7.625], [8.635, 10.8, 6.55], [2.33, 2.234, 8.812], [1.509, 10.715, 9.585], [2.381, 7.23, 2.758], [5.449, 7.509, 9.909], [6.302, 11.036, 6.648], [9.832, 10.711, 3.762], [6.097, 0.312, 10.753], [10.989, 8.623, 9.471], [9.855, 1.905, 7.896], [0.162, 8.076, 4.49], [2.668, 9.012, 4.746], [4.146, 0.14, 8.142], [10.33, 10.351, 0.557], [3.121, 9.753, 2.526], [6.699, 7.225, 1.124], [6.038, 2.982, 7.632], [9.975, 4.17, 3.574], [9.802, 1.615, 2.167], [5.44, 4.154, 5.19], [0.299, 6.679, 10.859], [1.612, 9.05, 0.729], [4.002, 10.905, 4.376], [0.966, 1.067, 0.882], [7.311, 10.622, 4.58], [7.849, 9.773, 2.153], [4.575, 8.948, 6.849], [7.884, 2.874, 9.255], [6.621, 4.762, 9.163], [1.045, 5.489, 4.697], [9.467, 4.96, 0.739], [5.576, 1.858, 4.136], [1.85, 4.511, 7.57], [8.132, 0.25, 9.131], [9.759, 1.671, 10.611], [7.179, 3.851, 0.794], [10.664, 10.53, 7.705], [4.899, 2.655, 0.215], [9.294, 5.867, 9.042], [9.734, 8.699, 6.567], [4.84, 5.326, 7.304], [0.883, 1.251, 3.66], [9.661, 7.705, 1.101], [7.52, 3.655, 3.716], [3.074, 1.941, 3.137], [9.475, 6.349, 5.537], [4.055, 7.869, 0.862], [7.792, 9.192, 10.607], [8.665, 8.398, 4.168], [2.452, 6.942, 5.991], [5.173, 3.907, 2.534], [3.472, 0.436, 10.895], [3.621, 2.903, 6.588]], "Si": [[5.595, 3.974, 0.965], [10.502, 2.498, 6.523], [2.207, 2.979, 7.4], [0.366, 4.718, 3.421], [4.896, 1.06, 0.444], [5.196, 10.253, 7.487], [8.951, 1.64, 9.186], [4.931, 3.848, 6.695], [0.709, 9.717, 8.513], [9.831, 7.852, 5.158], [5.313, 6.956, 0.353], [2.809, 8.343, 1.743], [8.414, 9.897, 3.624], [5.954, 3.417, 3.871], [7.091, 10.436, 9.941], [10.44, 6.171, 1.009], [4.397, 1.066, 3.419], [10.357, 1.148, 3.724], [10.453, 0.873, 0.776]]}}, "structure_relaxed_by_dft": {"cubic_cell_side_angstrom": 11.083, "positions_angstrom": {"Al": [[1.878, 10.805, 0.331], [10.925, 8.711, 0.216], [1.701, 7.313, 4.367], [1.304, 5.707, 6.504], [6.471, 5.802, 7.701], [10.764, 6.793, 9.174], [2.93, 0.701, 9.172], [7.943, 8.426, 1.077], [2.957, 8.532, 6.454], [9.445, 5.583, 7.226]], "B": [[6.145, 8.098, 8.918], [7.417, 10.812, 5.898], [1.767, 2.244, 3.246], [3.236, 9.882, 3.898], [6.799, 3.511, 8.625], [9.656, 10.008, 6.918]], "Mg": [[8.655, 4.564, 5.012], [8.205, 4.719, 10.354], [8.676, 3.659, 2.117]], "O": [[10.136, 4.064, 6.493], [9.883, 1.845, 5.124], [6.098, 9.599, 8.819], [0.071, 6.436, 7.525], [4.99, 0.596, 1.973], [1.388, 3.529, 2.996], [6.807, 7.492, 7.962], [7.766, 5.082, 6.796], [1.021, 2.238, 6.505], [4.955, 5.371, 0.379], [0.286, 5.878, 2.269], [1.831, 9.106, 7.613], [8.624, 10.798, 6.544], [2.32, 2.223, 8.807], [1.513, 10.703, 9.598], [2.383, 7.222, 2.772], [5.429, 7.526, 9.899], [6.288, 11.036, 6.63], [9.84, 10.703, 3.757], [6.105, 0.308, 10.744], [10.983, 8.617, 9.464], [9.86, 1.908, 7.891], [0.152, 8.064, 4.482], [2.658, 9.005, 4.749], [4.152, 0.153, 8.149], [10.339, 10.345, 0.553], [3.093, 9.751, 2.52], [6.697, 7.218, 1.115], [6.033, 2.978, 7.632], [9.973, 4.165, 3.571], [9.797, 1.614, 2.167], [5.422, 4.165, 5.184], [0.292, 6.673, 10.847], [1.607, 9.028, 0.722], [3.996, 10.898, 4.371], [0.977, 1.073, 0.889], [7.318, 10.661, 4.555], [7.855, 9.773, 2.139], [4.57, 8.946, 6.854], [7.888, 2.871, 9.249], [6.624, 4.762, 9.167], [1.038, 5.493, 4.704], [9.468, 4.943, 0.741], [5.566, 1.863, 4.142], [1.842, 4.5, 7.564], [8.138, 0.25, 9.121], [9.765, 1.672, 10.605], [7.172, 3.852, 0.791], [10.652, 10.539, 7.72], [4.896, 2.646, 0.219], [9.28, 5.867, 9.039], [9.739, 8.702, 6.574], [4.84, 5.321, 7.312], [0.887, 1.259, 3.656], [9.651, 7.695, 1.099], [7.517, 3.644, 3.718], [3.079, 1.928, 3.101], [9.452, 6.349, 5.543], [4.054, 7.867, 0.869], [7.796, 9.174, 10.593], [8.648, 8.407, 4.179], [2.446, 6.941, 6.002], [5.17, 3.912, 2.531], [3.475, 0.428, 10.902], [3.619, 2.894, 6.582]], "Si": [[5.583, 3.972, 0.958], [10.501, 2.498, 6.515], [2.205, 2.968, 7.394], [0.371, 4.72, 3.422], [4.902, 1.048, 0.447], [5.195, 10.258, 7.483], [8.958, 1.64, 9.181], [4.927, 3.845, 6.692], [0.706, 9.72, 8.518], [9.817, 7.853, 5.165], [5.306, 6.955, 0.344], [2.797, 8.33, 1.742], [8.414, 9.903, 3.615], [5.946, 3.422, 3.871], [7.1, 10.426, 9.931], [10.435, 6.161, 1.008], [4.399, 1.063, 3.413], [10.357, 1.148, 3.722], [10.456, 0.873, 0.778]]}}, "run_times": ["melt and quench on the learned potential PET-MAD-S 1.6 (with VASP's single points, to correct its pressure), 6 runs (97 to 103 atoms): 3,568 to 6,726 s each on 4 vCPUs (AMD EPYC, Intel Xeon).", "r²SCAN+rVV10 relaxation in VASP, 6 runs (97 to 103 atoms): 281 to 824 s each on 16 vCPUs (AMD EPYC).", "r²SCAN response to a field in VASP, 4 runs (97 to 103 atoms): 1,480 to 1,674 s each on 16 vCPUs (AMD EPYC, Intel Xeon).", "r²SCAN response to a field in VASP (again, by damped steps, as the Born charges had missed their sum rule) (103 atoms): 1,852 s on 16 vCPUs (AMD EPYC).", "r²SCAN+rVV10 force constants in VASP, 4 runs (97 to 103 atoms): 469 to 859 s each on 16 vCPUs (AMD EPYC, Intel Xeon).", "r²SCAN+rVV10 elastic constants in VASP, 5 runs (97 to 103 atoms): 669 to 1,261 s each on 16 vCPUs (AMD EPYC, Intel Xeon).", "HSE06 levels in VASP, 4 runs (97 to 103 atoms): 132 to 169 s each on 16 vCPUs (AMD EPYC, Intel Xeon).", "r²SCAN optical spectrum in VASP, 4 runs (97 to 103 atoms): 477 to 687 s each on 16 vCPUs (AMD EPYC, Intel Xeon).", "r²SCAN+rVV10 elastic constants in VASP, with no result: 811 s on 16 vCPUs (AMD EPYC)."]}